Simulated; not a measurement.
{"what": "Modifying a surface, as before an etch: N replaced by 3 F, on bare GaN(10-10)", "coverage": "2 exchanges in the cell, which is 2.0 per nm², or 1/3 for each (1×1) cell of the unreconstructed face", "series": "The coverage changes, through 1, 2, 3, 4 and 6 in the cell.", "method": "Plane-wave PAW DFT in our DFT code, with a smooth cutoff centred on 570 eV, a Γ-centred 2×2 mesh, a dipole correction, and Gaussian smearing of 0.02 eV, extrapolated to zero. Slabs and gases were relaxed in r²SCAN+rVV10. RPBE, rev-vdW-DF2 and HSE06 are single points on the r²SCAN+rVV10 structures and lattice, and of those only rev-vdW-DF2 has dispersion. The cell keeps the untreated lattice, so a modified layer can be strained. Energies have no zero-point, thermal or spin–orbit terms, and none is a barrier. Each slab's energy had a search for lower electronic states, spin-polarised ones included (a lighter one in HSE06). Each gas is the lowest of a few shapes, in each functional's own lowest spin, which needn't be the measured ground state.", "starting_surface": "Ga₄₈N₄₈, over 98.6 Å². The slab was cut from the bulk crystal, with 4 bilayers and a bare, relaxed back. The lowest 2 are held.", "search": "Basin hopping with short anneals, on the learned potentials PET-MAD-XS and PET-MAD-S (1.6), which have no spin, tried 7,257 structures, with the added atoms on the surface, in its bonds and beneath it. The lowest structures on like materials, at a lower coverage (repeated at other sites) and with other added elements were also tried here, first on a learned potential. The surface's own atoms could move, but none was added or lost beyond the exchange, which fixes only the net composition. A structure didn't count if a molecule had come off, if two like added atoms had bonded, if one lay among the held atoms, or if it stood over 6 Å above the starting top. DFT calculated 16 of them and relaxed 6, with PET-MAD-S choosing the optimiser's steps. The lowest in this cell needn't be the real surface's form, nor one that it can reach.", "known_errors": "This surface's values haven't been checked against measurements. On elemental metals, r²SCAN+rVV10 overbound 14 measured adatoms by a mean 12% of their bonds (0.41 eV), and RPBE erred by 5%. Against nine measured enthalpies of reactions among main-group gases, the bare electronic energies were off by a mean 2% (0.16 eV) in r²SCAN+rVV10, 8% in RPBE, 5% in rev-vdW-DF2 and 2% in HSE06. Against four of tungsten's fluorides, which also lack spin–orbit coupling, r²SCAN+rVV10 overbound by a mean 7% (0.9 eV). Removal energies haven't been checked against measurements, and aren't etch rates. They can jump by several eV between coverages, with how well the hole heals. Of about 1,600 whose remaining atoms another calculation also reached, a fifth were over 10% lower with the rest in its lowest known form. RPBE's removal energies can be far below the others'. In one test each on Si, TiN and HfO₂, relaxing the slabs in RPBE at its own volume raised them by 1, 5 and 19% (up to 0.65 eV), which closed under a fifth of that difference. A second search, twice as hard and from another seed, ended over 0.05 eV a cell above or below the first in 3 of 78 plain overlayers, and in 33 of 76 rebuilt layers. Those 33 differed by a median 3% of the mean reaction energy (0.04 eV), and four by over 10%. On the same structures and one k-point, VASP differed from our DFT code by a mean 0.7% in both 173 reaction energies (0.01 eV) and 100 removal energies (0.03 eV).", "lowest_structure_in_r²SCAN+rVV10": "The added atoms lie on the surface, and break none of its back bonds. New bonds among the surface's own atoms: 2 Ga–N.", "reaction_energies_eV (negative is downhill)": [{"reaction": "N(surface) + 3 HF(g) → 3 F(surface) + NH₃(g)", "mean_from_the_starting_surface": {"r²SCAN+rVV10": -3.98, "RPBE": -3.3, "rev-vdW-DF2": -3.5, "HSE06": -3.6}, "methods_on_its_sign": "they agree", "mean_from_1_to_2_in_the_cell": {"r²SCAN+rVV10": -3.65, "RPBE": -2.99, "rev-vdW-DF2": -3.2, "HSE06": -3.22}}, {"reaction": "N(surface) + 3/2 F₂(g) → 3 F(surface) + 1/2 N₂(g)", "mean_from_the_starting_surface": {"r²SCAN+rVV10": -11.42, "RPBE": -10.6, "rev-vdW-DF2": -10.79, "HSE06": -11.21}, "methods_on_its_sign": "they agree"}], "taking_off_an_atom": {"about": "The energy to take one atom of the surface into the gas, alone or with ligands from within 5 Å. PET-MAD-S ranked up to 12 unlike atoms that have enough within that reach, mostly with only their own and the nearest others, and DFT relaxed what the easiest of those left behind. That had no further search, so each value is an upper bound on its reaction's energy in this cell. A lone atom was taken from a modified site. Bonds and moves are net changes, since a like atom can drop into the hole. Only these products were tried.", "from_this_surface": [{"leaves_as": "GaF₃(g)", "its_unpaired_electrons_in_r²SCAN+rVV10": 0, "energy_eV": {"r²SCAN+rVV10": 4.37, "RPBE": 3.08, "rev-vdW-DF2": 3.84, "HSE06": 3.8}, "methods_on_the_sign": "they agree", "bonds_cut": {"Ga–N": 3, "Ga–F": 2}, "net_bonds_gained_by_the_rest": {"Ga–F": 1, "Ga–N": -1}, "its_ligands": "It had 1 of its 3 ligands, and took 2 from other atoms.", "atoms_tried": 7, "largest_move_of_the_rest_Å": 0.63}]}, "the_modified_layer": {"about": "All in r²SCAN+rVV10, as means over each group. For the surface's own atoms, two numbers are the values before and after the modification. Bonds are judged by distance. A back bond joins two of the starting surface's atoms, other than H and terminal groups, and counts as broken once it's 25% longer or another atom has gone into it. ICOHP (more negative for a stronger covalent bond, and not a bond energy) and the bond order ICOBI come from our DFT code's own, still provisional projection, and compare only between bonds of the same elements. Bader's charges are left out where their basins are in doubt. Löwdin's depend on the projection, and show only trends.", "added_atoms": [{"atoms": "4 F, bonded to 1 Ga", "height_over_those_Å": 1.59, "Bader_charge_e": -0.72, "Löwdin_charge_e": -0.48, "F–Ga": {"length_Å": 1.742, "ICOHP_eV": -7.41, "ICOBI": 0.71}}, {"atoms": "2 F, bonded to 2 Ga", "height_over_those_Å": 0.72, "Bader_charge_e": -0.77, "Löwdin_charge_e": -0.4, "F–Ga": {"length_Å": 1.915, "ICOHP_eV": -4.54, "ICOBI": 0.4}}], "lowest_and_highest_added_atom_over_the_starting_top_Å": [-0.22, 1.81], "mean_distance_to_the_nearest_like_added_atom_Å": {"F": 3.06}, "the_surface's_atoms": [{"atoms": "8 Ga, bonded to 1 F of the added atoms", "rise_Å": 0.13, "Bader_charge_e": [1.62, 1.77], "change_of_Löwdin_charge_e": 0.14, "back_bonds_an_atom": {"before": 3.5, "kept": 2.8, "lost_in_the_exchange": 0.8, "new": {"N": 0.2}}, "kept_back_bonds": {"to": "N", "length_Å": [1.918, 1.936], "ICOHP_eV": [-5.96, -5.74], "ICOBI": [0.715, 0.68]}}], "broken_back_bonds_in_the_cell": 0}, "levels_eV": {"about": "The edges are the highest filled and lowest empty levels on the mesh, from the vacuum over the top face. The whole slab's are often states of its untreated back, so the upper half's take only levels with a third or more of their weight above about the starting slab's middle, and can jump by 1 eV or more as a level crosses that share. They are a thin slab's, which may be surface states, and aren't the bulk's ionisation energy or electron affinity.", "edges": {"r²SCAN+rVV10": {"before": {"whole_slab": [-5.87, -3.91], "upper_half": [-5.87, -3.91]}, "after": {"whole_slab": [-8.32, -6.19], "upper_half": [-8.32, -5.32]}}, "HSE06": {"before": {"whole_slab": [-6.27, -3.46], "upper_half": [-6.27, -3.46]}, "after": {"whole_slab": [-8.9, -5.91], "upper_half": [-8.9, -5.02]}}}, "rise_of_the_vacuum_level_over_the_held_atoms'_potential": {"r²SCAN+rVV10": 2.42, "RPBE": 2.39, "rev-vdW-DF2": 2.32, "HSE06": 2.6}}, "other_structures": {"others_that_r²SCAN+rVV10_relaxed_to_within_0.01_to_0.2_eV_a_cell": 2, "some_with_other_sites_or_bonds (which needn't be the next lowest)": [{"r²SCAN+rVV10_energy_above_this_one_eV_a_cell": 0.82, "added_atoms": "3 F bonded to 2 Ga; 2 F bonded to 1 Ga; 1 F bonded to 3 Ga, with at least one of those over 0.6 Å above it. Broken bonds of the surface's own: 1. New ones: 2."}]}, "structure": {"about": "Relaxed in r²SCAN+rVV10, in Cartesian Å, and without its 48 deepest atoms.", "cell": [[10.845, 0.0, 0.0], [-4.937, 9.095, 0.0], [0.0, 0.0, 29.0]], "added": ["F 2.85 4.30 12.94", "F 8.48 1.47 12.94", "F 6.09 5.64 12.81", "F 0.65 8.58 12.81", "F 7.29 3.26 10.91", "F 1.99 6.27 10.91"], "others": ["Ga 8.58 0.83 11.34", "Ga 3.33 3.87 11.34", "Ga 5.34 0.21 11.24", "Ga 5.61 6.25 11.24", "N -0.77 4.75 11.12", "N 1.71 0.17 11.11", "N 4.42 1.93 11.08", "N 4.68 7.95 11.08", "Ga 0.10 3.15 10.95", "Ga -2.37 7.69 10.93", "N 7.07 0.20 10.29", "N 4.68 4.79 10.29", "N 1.86 3.19 10.26", "N -0.90 1.69 10.26", "N 7.38 6.28 10.26", "N -0.59 7.84 10.26", "Ga -2.42 4.67 10.25", "Ga 0.20 6.09 10.25", "Ga 2.76 1.44 10.23", "Ga -4.86 9.08 10.23", "Ga 5.56 3.06 10.13", "Ga 3.10 7.61 10.13", "Ga 6.83 0.77 8.43", "Ga 4.33 5.30 8.43", "Ga 9.58 2.28 8.42", "Ga 1.57 3.81 8.42", "N 8.66 4.00 8.42", "N 0.63 5.53 8.42", "Ga -0.91 8.36 8.38", "Ga 7.12 6.83 8.38", "N 3.09 0.96 8.35", "N -4.63 8.54 8.35", "N 5.91 2.49 8.35", "N 3.39 7.01 8.35", "N 0.45 2.50 7.50", "Ga -1.07 5.30 7.50", "N 3.26 4.00 7.49", "N 8.51 0.96 7.49", "N 0.80 8.56 7.49", "N 6.03 5.51 7.49", "N -2.00 7.02 7.49", "Ga 4.18 2.28 7.48", "Ga 4.51 8.35 7.48", "Ga 1.38 0.78 7.48", "Ga 6.99 3.82 7.48", "Ga 1.69 6.83 7.48"]}, "run_times": ["r²SCAN+rVV10 relaxation of the starting surface in our DFT code, with other functionals' single points (96 atoms): 776 s on 16 vCPUs (AMD EPYC).", "r²SCAN+rVV10 relaxations of a gas in our DFT code, with other functionals' single points, 5 runs (2 to 4 atoms): 56 to 1,851 s each on 8 vCPUs (AMD EPYC, Intel Xeon).", "relaxations with the treatment undone, on the learned potential PET-MAD-S (1.6): 184 s on 16 vCPUs (Intel Xeon).", "HSE06 single points in our DFT code, from r²SCAN+rVV10's states, 2 runs (96 to 100 atoms): 29 to 53 s each on one H100.", "basin hopping on the learned potentials PET-MAD-XS and PET-MAD-S (1.6), 2 runs (100 atoms): 898 to 1,336 s each on 16 vCPUs (Intel Xeon).", "r²SCAN+rVV10 relaxations of a coverage's candidates in our DFT code, with other functionals' single points (100 atoms): 1,019 s on 16 vCPUs (AMD EPYC).", "relaxations with a learned potential, and not DFT, 3 runs (100 atoms): 1 s each on one shared H100.", "r²SCAN+rVV10 relaxations of the surfaces that products leave behind, in our DFT code, with other functionals' single points (96 atoms): 562 s on 16 vCPUs (AMD EPYC)."]}